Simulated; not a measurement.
{"formula": "Ba2SiO4", "space_group": "P2_1/m", "property": "elastic stiffness", "method": {"name": "r²SCAN, from the stresses under strains of about 1% with the atoms relaxed, at 0 K", "program": "dft", "known_error": "In our tests of r²SCAN on semiconductors and insulators without moments, the bulk modulus was typically 6% from the measured one (167 crystals), and the shear modulus 4%, mostly too high (57)."}, "notes": ["The constants are the independent ones, in Voigt's notation, with x along a and y in the plane of a and b.", "The first three moduli are a polycrystal's, as Hill's means of Reuss's and Voigt's bounds, and they give the sound speeds and the Debye temperature. The hydrostatic bulk modulus is a single crystal's, in the limit of zero pressure. The minimum conductivity is Cahill's estimate of what vibrations alone would carry in the same solid fully disordered, at high temperature, and isn't the crystal's.", "An elastically stable crystal can still have unstable vibrations.", "The remaining notes are on the crystal's structure and ground state.", "The gap in r²SCAN is typically 20 to 30% too narrow, by our tests."], "caution": "Some of these results are doubtful; see the notes after them.", "values": {"bulk_modulus_GPa": 39.1, "shear_modulus_GPa": 18.9, "young_modulus_GPa": 48.7, "poisson_ratio": 0.29, "elastically_stable": true, "elastic_constants_GPa": {"C11": 87.9, "C12": 38.3, "C13": 35.6, "C22": 88.6, "C23": 34.2, "C33": 64.3, "C44": 20.0, "C55": 23.2, "C66": 23.0, "C15": -23.7, "C25": -5.6, "C35": -25.4, "C46": -4.0}, "density_g_per_cm3": 4.9, "hydrostatic_bulk_modulus_GPa": 27.5, "bulk_modulus_bounds_GPa": [27.5, 50.8], "shear_modulus_bounds_GPa": [15.6, 22.1], "universal_anisotropy_index": 2.9, "bulk_over_shear_modulus": 2.08, "young_moduli_along_x_y_z_GPa": [51.5, 55.3, 27.4], "linear_compressibilities_along_x_y_z_per_TPa": [12.6, -1.3, 25.1], "longitudinal_sound_speed_km_per_s": 3.62, "transverse_sound_speed_km_per_s": 1.96, "mean_sound_speed_km_per_s": 2.19, "debye_temperature_K": 250, "minimum_lattice_thermal_conductivity_W_per_m_K": 0.62}, "measured": ["Measured on Ba2SiO4 (Pnma): density 5.4 g/cm³."], "structure": {"cell": {"a": 5.804, "b": 5.738, "c": 7.736, "beta": 105.3}, "sites": [["Ba", "2e", 0.2107, 0.25, 0.0234], ["Ba", "2e", 0.2763, 0.25, 0.5464], ["Si", "2e", 0.7784, 0.25, 0.2194], ["O", "2e", 0.5723, 0.25, 0.3294], ["O", "2e", 0.6633, 0.25, 1.002], ["O", "4f", 0.0479, 0.522, 0.7272]], "relaxed_in": "r²SCAN", "starting_structure": "a calculated one from the Open Quantum Materials Database"}, "ground_state": {"method": "r²SCAN", "program": "dft", "energy_above_hull_meV_per_atom": 74, "magnetic_order": "none"}, "notes_on_the_results": {"notes": ["The crystal is so anisotropic that its polycrystal's moduli are only a rough guide.", "The remaining notes are on the crystal's structure and ground state.", "The crystal lies 74 meV per atom above another structure of this formula, one from the Materials Project in space group Pnma."]}, "run_times": {"this_property": ["r²SCAN relaxation in a fixed cell for the elastic constants, 9 runs (14 atoms, 72 k-points): from 8 s (3 steps) to 19 s (4 steps) on 16 vCPUs (AMD EPYC), summing to 2.1 min."]}}